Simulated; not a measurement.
{"material": "Nb₃Ir on AlP(001)", "family": "metallic compounds on III–V and II–VI semiconductors", "design": {"semiconductor": "AlP", "face": "(001)", "contact": "Nb3Ir"}, "name": "Nb₃Ir on AlP(001)", "semiconductor": "AlP", "semiconductor_face": "(001)", "contact": "Nb3Ir", "contact_structure": "relaxed from COD 4124664", "contact_space_group": "Pm-3n", "spin": "none, so any magnetic order is left out", "terminating_element": null, "segregated_element": null, "method": "Periodic cells of alternating semiconductor and contact, each with two interfaces and its own orientation of the contact, which takes the strain. The learned potential PET-MAD chose each cell's endings and arrangement. Our DFT code then relaxed all but the semiconductor's middle in r²SCAN (PAW, 480 eV). A barrier joins r²SCAN's Fermi level to the bulk's HSE06 band edges through the electrostatic potential in that middle, with spin–orbit coupling in the valence edge. It and the interface energy are means of the cell's two interfaces. The interface energy is against the bulk semiconductor and the strained contact, whose strain energy is the learned potential's, at the chemical potentials given, which are in the middle of any range that is left free, and against the pure element for any added atoms. That with no reservoir has each cell at the potentials that favour it least, of those that the two crystals allow. A relaxation has settled once its forces are under 0.12 eV/Å and the next step promises under 0.03 eV, or once they are under 0.35 eV/Å and two steps have gained under 0.03 eV.", "check_against_measurements": {"summary": "This method failed its comparison with measurements on such contacts. Against 47 published barriers of cleanly laid contacts on III–V crystals, nearly all pure metals and two on an antimony-covered face, it was 0.30 eV off (root mean square), and 0.19 eV too low on average. The difference between two contacts on one crystal was 0.22 eV off, which is worse than the 0.17 eV of predicting none, though the difference between two semiconductors under one metal did beat that. These compounds, the ordered alloys and interface energies are unchecked. So these values are this method's, and aren't known to be a real contact's.", "properties": {}}, "notes": ["with one cell, the barrier is that of the arrangement found, and another search could give a different one", "every interface is clean and at 0 K; the search lets the outer 3 to 4 Å of each crystal mix, which for a reactive metal can take up most or all of the contact, as that may be only 11 Å thick", "the search is short and can miss the lowest arrangement, and the barriers have no image lowering or band bending", "the k-mesh is shifted to leave out the zone's centre, so states at a band's very edge aren't sampled; a negative barrier means that the Fermi level lies in the band, and its size is rough", "VASP supplied the band edges' small steps from the k-mesh to the true extrema, and the spin–orbit shift"], "caution": "Some of these results are doubtful; see the notes after them.", "electron_barrier_eV": 0.49, "hole_barrier_eV": 1.77, "hse06_band_gap_eV": 2.26, "interface_energy_J_per_m2": 1.05, "interface_energy_with_no_reservoir_J_per_m2": 1.53, "values_are": "means over the cells", "cells_without_a_result": 0, "barrier_standard_error_eV": 0.14, "barrier_standard_error_is": "from the difference between a cell's two interfaces", "chemical_potentials_against_the_elements_eV": {"Al": -0.75, "P": -0.75, "Nb": -0.33, "Ir": -0.98}, "cells": [{"contact_face": "(210)", "contact_strains_percent": [6.3, -5.0], "area_angstrom2": 59.9, "formula": "Al32Ir11Nb31P36", "electron_barrier_eV": 0.49, "hole_barrier_eV": 1.77, "interface_energy_J_per_m2": 1.05, "rough_electron_barriers_at_the_semiconductors_upper_and_lower_faces_from_the_field_in_its_middle_eV": [0.63, 0.34], "depth_of_the_deepest_atom_whose_bonding_differs_from_the_bulks_angstrom": 4.1, "k_mesh": [6, 2, 1], "largest_force_eV_per_angstrom": 0.096, "relaxation_settled": true, "thickest_mixed_layer_angstrom": 1.1, "contact_atoms": 42, "contact_atoms_over_3.6_angstrom_from_the_semiconductors": 23, "structure_from_the_learned_potential": {"lattice_angstrom": [[3.869, 3.869, 0.0], [-7.738, 7.738, 0.0], [2.54, -2.567, 34.73]], "species": ["Nb", "Ir", "Nb", "Nb", "Ir", "Nb", "Nb", "Nb", "Nb", "Ir", "P", "P", "P", "P", "Nb", "Al", "Al", "Al", "Al", "P", "P", "P", "P", "Al", "Al", "Al", "Al", "P", "P", "P", "P", "Al", "Al", "Al", "Al", "P", "P", "P", "P", "Al", "Al", "Al", "Al", "P", "P", "P", "P", "Al", "Al", "Al", "Al", "P", "P", "P", "P", "Al", "Al", "Al", "Al", "P", "P", "P", "P", "Al", "Al", "Al", "Al", "P", "P", "P", "P", "Al", "Al", "Al", "Al", "P", "P", "P", "P", "Ir", "Nb", "Nb", "Nb", "Ir", "Nb", "Nb", "Nb", "Ir", "Nb", "Nb", "Nb", "Ir", "Nb", "Nb", "Nb", "Ir", "Nb", "Nb", "Nb", "Ir", "Nb", "Nb", "Nb", "Ir", "Nb", "Nb", "Nb", "Ir", "Nb", "Nb"], "cartesian_positions_angstrom": [[-0.639, 7.673, -13.848], [-3.749, 10.766, -13.298], [0.934, 6.146, -12.715], [-3.188, 8.211, -12.343], [-0.255, 3.492, -12.05], [-5.123, 6.312, -12.033], [-2.313, 5.301, -11.92], [-6.013, 9.153, -11.811], [2.506, 4.441, -11.516], [-0.93, 7.462, -11.115], [-3.82, 10.18, -10.812], [0.132, 5.327, -10.43], [-0.026, 2.112, -10.122], [-3.851, 5.302, -9.958], [-3.822, 7.753, -9.728], [-2.104, 9.824, -8.983], [2.067, 2.019, -8.985], [-1.713, 5.892, -8.972], [1.902, 5.762, -8.802], [-2.009, 7.8, -7.544], [-5.762, 7.817, -7.567], [-1.937, 3.923, -7.563], [1.979, 3.848, -7.471], [0.03, 0.008, -6.135], [-0.01, 3.854, -6.15], [-3.869, 3.89, -6.18], [-3.879, 7.73, -6.117], [0.0, 1.935, -4.788], [0.0, 5.804, -4.788], [-3.869, 5.804, -4.788], [-3.869, 9.673, -4.788], [-1.935, 9.673, -3.42], [1.935, 1.935, -3.42], [1.935, 5.804, -3.42], [-1.935, 5.804, -3.42], [-5.804, 7.738, -2.052], [1.935, 3.869, -2.052], [-1.935, 3.869, -2.052], [-1.935, 7.738, -2.052], [-3.869, 3.869, -0.684], [-3.869, 7.738, -0.684], [0.0, 0.0, -0.684], [0.0, 3.869, -0.684], [-3.869, 5.804, 0.684], [-3.869, 9.673, 0.684], [0.0, 1.935, 0.684], [0.0, 5.804, 0.684], [1.935, 5.804, 2.052], [-1.935, 5.804, 2.052], [-5.804, 5.804, 2.052], [1.935, 1.935, 2.052], [-1.935, 3.869, 3.42], [-1.935, 7.738, 3.42], [-5.804, 7.738, 3.42], [1.935, 3.869, 3.42], [0.0, 0.0, 4.788], [0.0, 3.869, 4.788], [-3.869, 3.869, 4.788], [-3.869, 7.738, 4.788], [-0.001, 1.934, 6.161], [0.014, 5.797, 6.19], [-3.869, 5.804, 6.147], [-3.888, 9.68, 6.168], [-5.801, 5.847, 7.492], [-1.949, 5.778, 7.518], [-5.828, 9.663, 7.539], [-1.903, 1.933, 7.551], [-1.957, 7.768, 8.81], [1.978, 3.851, 8.934], [-1.895, 3.861, 8.947], [-5.815, 7.737, 8.939], [-0.056, 7.72, 10.17], [-3.836, 7.845, 10.24], [0.084, 3.974, 10.333], [-3.853, 11.454, 10.369], [-3.746, 5.838, 11.488], [0.004, 1.925, 11.525], [-0.395, 5.913, 11.767], [-3.515, 9.612, 11.966], [1.8, 5.071, 12.524], [-1.394, 8.349, 12.891], [-4.369, 7.522, 13.293], [-0.518, 3.627, 13.31], [-2.314, 5.589, 13.38], [2.224, 2.541, 13.437], [0.426, 0.492, 13.54], [0.314, 6.778, 14.082], [-2.846, 9.741, 14.648], [1.841, 5.132, 15.172], [-5.123, 8.214, 15.723], [-4.169, 5.341, 15.658], [0.627, 2.375, 15.724], [-2.233, 7.227, 15.688], [-1.241, 4.34, 15.736], [3.336, 3.532, 16.313], [0.287, 6.654, 16.904], [-2.812, 9.739, 17.48], [-2.061, 5.102, 18.009], [-1.06, 2.18, 18.02], [-3.959, 7.038, 18.042], [0.865, 4.117, 18.039], [-5.885, 8.941, 18.081], [-1.268, 8.19, 18.603], [3.396, 3.537, 19.179], [0.298, 6.62, 19.745], [1.065, 2.016, 20.361], [-5.669, 6.846, 20.442], [-0.908, 3.859, 20.297], [-3.76, 8.757, 20.424], [-2.848, 5.854, 20.385]]}, "structure_relaxed_in_r2scan": {"lattice_angstrom": [[3.869, 3.869, 0.0], [-7.738, 7.738, 0.0], [2.522, -2.61, 34.681]], "species": ["Nb", "Ir", "Nb", "Nb", "Ir", "Nb", "Nb", "Nb", "Nb", "Ir", "P", "P", "P", "P", "Nb", "Al", "Al", "Al", "Al", "P", "P", "P", "P", "Al", "Al", "Al", "Al", "P", "P", "P", "P", "Al", "Al", "Al", "Al", "P", "P", "P", "P", "Al", "Al", "Al", "Al", "P", "P", "P", "P", "Al", "Al", "Al", "Al", "P", "P", "P", "P", "Al", "Al", "Al", "Al", "P", "P", "P", "P", "Al", "Al", "Al", "Al", "P", "P", "P", "P", "Al", "Al", "Al", "Al", "P", "P", "P", "P", "Ir", "Nb", "Nb", "Nb", "Ir", "Nb", "Nb", "Nb", "Ir", "Nb", "Nb", "Nb", "Ir", "Nb", "Nb", "Nb", "Ir", "Nb", "Nb", "Nb", "Ir", "Nb", "Nb", "Nb", "Ir", "Nb", "Nb", "Nb", "Ir", "Nb", "Nb"], "cartesian_positions_angstrom": [[-0.632, 7.649, -13.837], [-3.73, 10.774, -13.235], [0.91, 6.099, -12.684], [-3.166, 8.207, -12.275], [-0.304, 3.446, -12.003], [-5.091, 6.292, -12.005], [-2.344, 5.25, -11.838], [-6.005, 9.074, -11.754], [2.469, 4.432, -11.393], [-0.895, 7.397, -11.066], [-3.815, 10.206, -10.774], [0.136, 5.243, -10.391], [-0.017, 2.116, -10.095], [-3.838, 5.261, -9.886], [-3.787, 7.758, -9.676], [-2.081, 9.855, -9.015], [2.061, 2.038, -8.994], [-1.688, 5.869, -8.967], [1.921, 5.728, -8.79], [-2.009, 7.822, -7.553], [-5.745, 7.824, -7.55], [-1.942, 3.902, -7.552], [1.981, 3.826, -7.445], [0.044, 0.01, -6.142], [-0.014, 3.848, -6.154], [-3.878, 3.892, -6.188], [-3.867, 7.73, -6.12], [0.0, 1.935, -4.788], [0.0, 5.804, -4.788], [-3.869, 5.804, -4.788], [-3.869, 9.673, -4.788], [-1.935, 9.673, -3.42], [1.935, 1.935, -3.42], [1.935, 5.804, -3.42], [-1.935, 5.804, -3.42], [-5.804, 7.738, -2.052], [1.935, 3.869, -2.052], [-1.935, 3.869, -2.052], [-1.935, 7.738, -2.052], [-3.869, 3.869, -0.684], [-3.869, 7.738, -0.684], [0.0, 0.0, -0.684], [0.0, 3.869, -0.684], [-3.869, 5.804, 0.684], [-3.869, 9.673, 0.684], [0.0, 1.935, 0.684], [0.0, 5.804, 0.684], [1.935, 5.804, 2.052], [-1.935, 5.804, 2.052], [-5.804, 5.804, 2.052], [1.935, 1.935, 2.052], [-1.935, 3.869, 3.42], [-1.935, 7.738, 3.42], [-5.804, 7.738, 3.42], [1.935, 3.869, 3.42], [0.0, 0.0, 4.788], [0.0, 3.869, 4.788], [-3.869, 3.869, 4.788], [-3.869, 7.738, 4.788], [-0.002, 1.937, 6.154], [0.025, 5.798, 6.186], [-3.852, 5.804, 6.133], [-3.888, 9.682, 6.154], [-5.79, 5.847, 7.469], [-1.939, 5.768, 7.526], [-5.826, 9.678, 7.537], [-1.894, 1.935, 7.573], [-1.952, 7.777, 8.777], [1.978, 3.848, 8.939], [-1.887, 3.866, 8.967], [-5.787, 7.739, 8.903], [-0.072, 7.734, 10.166], [-3.819, 7.856, 10.215], [0.102, 3.991, 10.381], [-3.812, 11.446, 10.323], [-3.785, 5.852, 11.459], [-0.158, 1.886, 11.466], [-0.533, 5.977, 11.774], [-3.582, 9.599, 11.883], [1.634, 5.07, 12.515], [-1.447, 8.345, 12.81], [-4.425, 7.52, 13.274], [-0.608, 3.555, 13.254], [-2.39, 5.561, 13.344], [2.15, 2.424, 13.451], [0.29, 0.408, 13.459], [0.251, 6.784, 14.073], [-2.826, 9.731, 14.646], [1.78, 5.132, 15.17], [-5.18, 8.182, 15.696], [-4.231, 5.283, 15.688], [0.571, 2.344, 15.686], [-2.308, 7.178, 15.67], [-1.269, 4.316, 15.71], [3.293, 3.502, 16.298], [0.239, 6.644, 16.903], [-2.868, 9.689, 17.458], [-2.087, 5.064, 18.027], [-1.091, 2.151, 18.005], [-4.009, 6.992, 18.034], [0.838, 4.096, 18.016], [-5.917, 8.912, 18.048], [-1.301, 8.144, 18.616], [3.374, 3.472, 19.175], [0.271, 6.574, 19.752], [1.034, 1.974, 20.36], [-5.697, 6.796, 20.421], [-0.899, 3.8, 20.316], [-3.766, 8.703, 20.443], [-2.878, 5.781, 20.373]]}}], "notes_on_the_results": {"notes": ["in cell 1 the two interfaces together are rich in the semiconductor's anions, as the search could choose among a face's endings and add atoms; a real contact with fewer to draw on could have another barrier", "the search could add or remove atoms at the chemical potentials given, as if from a reservoir, and the interface energy includes what that gained; had the two crystals been their only source, with pure elements left over, the same cells would give 1.53 J/m², or less if those elements reacted in turn"]}, "run_times": ["structure search with the learned potential PET-MAD, 2 runs (110 to 112 atoms): 872 to 894 s each on 16 vCPUs (AMD EPYC).", "r²SCAN relaxation in our DFT code (110 atoms): 133 s on 16 vCPUs (Intel Xeon).", "r²SCAN single point in our DFT code (110 atoms): 276 s on 16 vCPUs (AMD EPYC)."]}